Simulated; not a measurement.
{"formula": "Rh6Al2B", "space_group": "Fm-3m", "property": "plasma frequency and Fermi velocity", "method": {"name": "r²SCAN", "program": "The DFT code and BoltzTraP2 26.3.1", "known_error": "In our tests on 28 metals, its plasma frequencies missed the measured ones by 13% in the median and were mostly too high, most of all in the magnets Fe and FeSn, at 1.7 and 2.6 times the measured."}, "notes": ["BoltzTraP2 interpolated the bands from 165 irreducible k-points. The sums over the Fermi surface are at 300 K, without spin–orbit coupling. The plasma frequency is Drude's, unscreened. All electrons are taken to have one mean free path λ, which isn't calculated. Correlations that make electrons heavier are left out."], "values": {"plasma_frequency_eV": 5.02, "rms_fermi_velocity_1e5_m_per_s": 4.7, "resistivity_times_mean_free_path_1e-16_ohm_m2": 9.6}, "structure": {"cell": {"a": 7.804}, "sites": [["Rh", "24e", 0.258, 0, 0], ["Al", "8c", 0.25, 0.25, 0.25], ["B", "4a", 0, 0, 0]], "relaxed_in": "r²SCAN", "starting_structure": "a calculated one from the Alexandria database"}, "ground_state": {"method": "r²SCAN", "program": "dft", "energy_above_hull_meV_per_atom": 68, "magnetic_order": "none"}, "notes_on_the_results": {"notes": ["On their own k-mesh, these sums have 0.58 states per eV and atom at the Fermi level."]}, "run_times": {"this_property": ["r²SCAN single point with band energies, 3 runs (9 atoms, 7×7×7 k-mesh): from 15 s (bands at 35 k-points) to 18 s (bands at 165 k-points) on 4 vCPUs, summing to 48 s.", "r²SCAN single point with band energies, 2 runs (9 atoms, 7×7×7 k-mesh, bands at 320 k-points): 10 to 11 s each on 16 vCPUs (AMD EPYC).", "BoltzTraP2, band interpolation and Boltzmann transport, 3 runs (9 atoms): from 7 s (6 bands, 35 irreducible k-points) to 9 s (7 bands, 165 irreducible k-points) on 4 vCPUs (AMD EPYC), summing to 25 s.", "Together these used 10 vCPU-minutes."]}}